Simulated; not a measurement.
{"formula": "Mn2ZnGa", "space_group": "I4/mmm", "property": "electric field gradients and quadrupole couplings", "method": {"name": "r²SCAN", "program": "dft", "known_error": "In our tests on 74 crystals, none a known magnet or with a U, 83 quadrupole couplings lay typically 10% from the measured ones, but small ones can be far off, and in four salts with nearly degenerate d orbitals Fe's Mössbauer splittings were mostly 1.6 to 3 times too large."}, "notes": ["The gradients are for atoms at rest. Vzz is the tensor's principal value of largest size. A coupling is the size of eQVzz/h, for the isotope's tabulated quadrupole moment Q (Stone, IAEA, INDC(NDS)-0833, 2021).", "The gradients are those of the magnetic state, whose order, uneven filling of the orbitals or slight distortion can give a site a gradient or an asymmetry that the structure's symmetry forbids. Where it makes a site's atoms differ, the largest is given. An NQR line leaves out the hyperfine field of that order, which would split it.", "The remaining notes are on the crystal's structure and ground state.", "r²SCAN can give a metal moments that are too large, or that the real one lacks, and can choose the wrong order.", "r²SCAN's large moments on Mn made several metals' volumes over 5% too large in our tests."], "caution": "Some of these results are doubtful; see the notes after them.", "structure": {"cell": {"a": 3.928, "c": 7.284}, "sites": [["Mn", "4d", 0, 0.5, 0.25], ["Zn", "2a", 0, 0, 0], ["Ga", "2b", 0, 0, 0.5]], "relaxed_in": "r²SCAN", "starting_structure": "a calculated one from the Alexandria database"}, "values": {"sites": {"Mn": {"Vzz_1e21_V_per_m2": 3.97, "asymmetry": 0.0, "isotope": "55Mn", "quadrupole_coupling_size_MHz": 31.7, "highest_NQR_line_MHz": 9.5}, "Zn": {"Vzz_1e21_V_per_m2": -2.98, "asymmetry": 0.0, "isotope": "67Zn", "quadrupole_coupling_size_MHz": 8.8, "highest_NQR_line_MHz": 2.64}, "Ga": {"Vzz_1e21_V_per_m2": -3.49, "asymmetry": 0.0, "Vzz_axis": "along c", "isotope": "69Ga", "quadrupole_coupling_size_MHz": 14.4, "highest_NQR_line_MHz": 7.21}}}, "ground_state": {"method": "r²SCAN", "program": "dft", "energy_above_hull_meV_per_atom": 13, "magnetic_order": "ferromagnetic"}, "notes_on_the_results": {"notes": ["By Löwdin's projections, Ga's p orbital along the axis of Vzz holds 1.08 electrons, and the two across it 1.05 each on average. These counts move charge from anions to cations, so they compare only between sites with like neighbours, and to about 0.03 electron. In our tests an imbalance of under 0.2 electron followed the gradient poorly.", "At Mn and Zn, a coarser mesh of k-points may change the gradient by up to a quarter, or by 0.04 × 10²¹ V/m² where it is small.", "The remaining notes are on the crystal's structure and ground state.", "The crystal's relaxation began in space group Fm-3m with 4 atoms in the primitive cell, and didn't keep that symmetry."]}, "run_times": {"this_property": ["r²SCAN single point with electric field gradients, 2 runs (8 atoms, spin-polarised): 38 s (1,536 k-points) and 68 s (3,584 k-points) on 16 vCPUs (Intel Xeon).", "r²SCAN single point (8 atoms, 810 k-points, spin-polarised): 43 s on 4 vCPUs (AMD EPYC).", "Together these used 31 vCPU-minutes."]}}